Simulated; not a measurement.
{"formula": "Ba3ScAl2O8", "space_group": "C2/m", "property": "a calculation that gave no result", "of": {"calculation": "a fit to the energies of spin orders", "settings": {"transition": "Curie"}}, "method": {"name": "a fit to the energies of spin orders, for the crystal as relaxed in r²SCAN", "program": "The DFT code for the ground state"}, "notes": ["The remaining notes are on the crystal's structure and ground state.", "Where the moments lie on non-metals, the gap in r²SCAN can be far narrower than a hybrid functional's.", "r²SCAN can choose the wrong magnetic order, or give one to a crystal that really has none."], "caution": "Some of these results are doubtful; see the notes after them.", "structure": {"cell": {"a": 9.98, "b": 5.725, "c": 7.374, "beta": 93.5}, "sites": [["Ba", "2a", 0, 0, 0], ["Ba", "4i", 0.3313, 0, 0.335], ["Sc", "2c", 0, 0, 0.5], ["Al", "4i", 0.3423, 0, 0.7621], ["O", "4i", 0.1688, 0, 0.701], ["O", "4i", 0.3797, 0, 0.9986], ["O", "8j", 0.0884, 0.2524, 0.3383]], "relaxed_in": "r²SCAN", "starting_structure": "a calculated one from the Alexandria database"}, "ground_state": {"method": "r²SCAN", "program": "dft", "energy_above_hull_meV_per_atom": 53, "magnetic_order": "ferromagnetic", "kind_of_order_is_decided_in_this_method": false}, "notes_on_the_results": {"notes": ["Those differ slightly, which adds to the error of any difference between the runs, and can by itself fail a check.", "The calculation in r²SCAN gave no ordering temperature. The couplings were to be fitted to the energies of collinear orders. 12 runs were made, in cells of up to 56 atoms, of which 6 are left out, for moments that changed their sizes or directions. The k-meshes have 24 to 45 points. That leaves too few to fix the couplings, so there are no values. Spins that turn over or change size with their order don't follow a Heisenberg model.", "The remaining notes are on the crystal's structure and ground state.", "The crystal's relaxation began in space group P-3m1 with 14 atoms in the primitive cell, and didn't keep that symmetry.", "The magnetic order is undecided, since the lowest states are too close to rank with confidence."]}, "run_times": {"this_calculation": ["r²SCAN single point, 12 runs (spin-polarised): from 30 s (28 atoms, 45 k-points) to 7.0 min (56 atoms, 24 k-points) on 16 vCPUs, summing to 28 min.", "r²SCAN single point, 6 runs (spin-polarised): from 12 s (28 atoms, 45 k-points) to 1.8 min (56 atoms, 36 k-points) on 16 vCPUs, summing to 4.4 min.", "Together these used 8.6 vCPU-hours."]}}